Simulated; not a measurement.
{"subject": "Segregation of Al in place of Ti to the Σ5 (210)[001] symmetric tilt boundary of TiN (rock salt)", "series": ["Guests in place of Ti at the Σ5 (210)[001] symmetric tilt boundary of TiN (rock salt), in which the guest changes", "Al in place of Ti at the grain boundaries of TiN (rock salt), in which the boundary changes"], "method": "Plane-wave PAW r²SCAN, at a cutoff of 510 eV, with no spin–orbit coupling, zero-point energy or entropy. The periodic cell has 208 sites and one guest for every 0.80 nm² of the boundary, 8.5 Å from its images. Its size is fixed, and its second boundary, whose atoms are held, is 13.3 Å away. The learned potential PET-MAD proposed forms at the boundary from 30 starts. r²SCAN relaxed 3 of those forms, mostly the likeliest to be lowest. The perfect crystal, in a cell of 128 sites, was searched likewise. Throughout, the perfect crystal included, the guest replaces one Ti atom. It may prefer another sort of site, which isn't compared here. A guest beside a vacancy wasn't tried, and a large one may lie lower there. Relaxations ran to 0.015 eV/Å, looser than the program's default, on 5 k-points with a Gaussian smearing of 0.25 eV. Each energy is a single point on 28 k-points, at a smearing of 0.15 eV, with a search for lower electronic states, extrapolated to no smearing. In those the program solves a few k-points and interpolates to the rest, which isn't its default, and the search's trials take a coarser mesh. The other cells' meshes are about as dense. The other methods are such single points on r²SCAN's lowest structures, scaled to their own volume of TiN: PBEsol (480 eV, lengths × 0.9931) and RPBE (480 eV, lengths × 1.01). Neighbours are an element's atoms up to 1.25 times as far as its nearest. A segregation energy is a form's energy less that of the guest's lowest form in the perfect crystal, so a negative one means that the boundary binds it. Whether the guest would dissolve or precipitate isn't tested.", "known_errors": "In our tests on 6 cases in conducting compounds, twice the area moved the lowest segregation energy by 0.03 eV on average (3% of the mean size, and at most 0.05 eV), and the change in the work of separation by 0.02 eV on average (2% of the mean size, and at most 0.03 eV). Harder searches on other potentials found a form over 0.05 eV lower, in the bulk or at the boundary, in 1 of 20 random cases, and on the faces in 1 of 20. The wider cells were of NiAl, RuAl and TiN, the searches were in those, ZrN and TaN, and neither had a silicide or an antisite.", "lab_check": "Too few measurements could be compared to pass or fail our segregation energies in conducting compounds. Against the only one, a loosely measured free energy in NiAl, r²SCAN bound the guest too strongly, by 438% of the measured size.", "clean_boundary": {"method": "r²SCAN", "crystal": "rock salt", "sigma": 5, "disorientation_deg": 36.87, "energy_J_m2": 1.81, "excess_volume_A": 0.96, "work_of_separation_J_m2": 2.73, "roomiest_hole_radius_A": 2.38, "roomiest_hole_radius_in_the_bulk_A": 1.83, "repeat_in_coincidence_cells": 1, "found_by": "A search of 659 trials on interatomic potentials, ranked by the learned PET-MAD, varied the grains' slide, the boundary's number of atoms and its repeat, at the crystal's composition. r²SCAN relaxed the lowest candidates, and this is the lowest of those that ended soundly, or the simplest that ties with it."}, "in_the_perfect_crystal": [{"form": "in place of Ti", "r²SCAN": {"site_without_the_guest": {"neighbours": "6 N at a mean 2.12 Å", "Voronoi_volume_A3": 9.5}, "guest_to_neighbours_A": {"N": [2.04, 2.04, 2.05, 2.05, 2.05, 2.05]}, "guest_Voronoi_volume_A3": 8.5, "largest_move_of_the_host_A": 0.07, "guest_Bader_charge_e": 2.54}}], "at_the_boundary": [{"form": "in place of Ti, 1.0 Å from the plane", "such_places_per_nm2": 9.99, "r²SCAN": {"site_without_the_guest": {"neighbours": "5 N at a mean 2.06 Å", "Voronoi_volume_A3": 11.3}, "guest_to_neighbours_A": {"N": [1.9, 1.91, 2.03, 2.07, 2.08]}, "guest_Voronoi_volume_A3": 10.5, "largest_move_of_the_host_A": 0.11, "guest_Bader_charge_e": 2.51, "segregation_energy_eV": -0.04}}, {"form": "in place of Ti, 2.8 Å from the plane (the tightest site)", "such_places_per_nm2": 9.99, "r²SCAN": {"site_without_the_guest": {"neighbours": "6 N at a mean 2.12 Å", "Voronoi_volume_A3": 9.5}, "guest_to_neighbours_A": {"N": [1.96, 2.0, 2.04, 2.04, 2.13, 2.18]}, "guest_Voronoi_volume_A3": 8.7, "largest_move_of_the_host_A": 0.08, "guest_Bader_charge_e": 2.54, "segregation_energy_eV": -0.02}}, {"form": "in place of Ti, 2.0 Å from the plane (the roomiest site)", "such_places_per_nm2": 9.99, "r²SCAN": {"site_without_the_guest": {"neighbours": "5 N at a mean 2.07 Å", "Voronoi_volume_A3": 11.9}, "guest_to_neighbours_A": {"N": [1.92, 1.93, 1.98, 2.07, 2.07]}, "guest_Voronoi_volume_A3": 10.8, "largest_move_of_the_host_A": 0.15, "guest_Bader_charge_e": 2.51, "segregation_energy_eV": 0.01}}], "lowest_form": {"segregation_energy_eV": {"r²SCAN": -0.04, "PBEsol": -0.01, "RPBE": -0.02}, "agreement": "In r²SCAN, PBEsol and RPBE the value is within 0.05 eV of zero."}, "cohesion": {"method": "The cell is parted at the weakest cut that was found for the clean boundary (others may be as weak) by 13 Å of vacuum, with a dipole correction, and relaxed. The change in the work of separation is the guest's energy on the faces less that in its lowest form at the boundary (Rice and Wang's measure), so a positive one strengthens it and a negative one embrittles it. This is ideal brittle parting, with no plasticity, and it matters only as far as the guest gathers there. r²SCAN relaxed 4 of the potential's forms on the faces.", "lab_check": "Too few measurements could be compared to pass or fail our changes to cohesion in conducting compounds. r²SCAN had the right sign for 0 of 2 guests that mechanical tests find to strengthen NiAl's boundaries, or for 2 of 2 with the guest left where the cut finds it. No other compound was checked.", "with_the_guest_in_its_lowest_form_on_or_just_under_either_face": {"form": "in place of Ti, 0.2 Å beneath the outermost plane of a face that ends in N and Ti", "r²SCAN": {"site_without_the_guest": {"neighbours": "4 N at a mean 2.03 Å"}, "guest_to_neighbours_A": {"N": [1.87, 1.95, 2.02, 2.02]}, "largest_move_of_the_host_A": 0.11, "guest_Bader_charge_e": 2.35, "change_in_work_function_eV": 0.1, "segregation_energy_eV": -0.01}, "change_in_work_of_separation_eV_per_guest": {"r²SCAN": 0.03, "PBEsol": 0.01, "RPBE": 0.09}, "at_this_coverage": {"r²SCAN": {"J_m2": 0.01, "percent_of_the_clean_work": 0.2}}, "agreement": "In RPBE it raises the work of separation of the boundary. In r²SCAN and PBEsol the value is within 0.05 eV of zero. They span 0.08 eV, or 89% of the largest."}, "with_the_guest_left_where_that_cut_finds_it": "the same form"}, "structure": {"about": "The lowest form at the boundary, relaxed in r²SCAN, in Å, from the guest outwards. The boundary is normal to z.", "cell": [[8.464, 0.0, 0.0], [0.0, 9.463, 0.0], [0.0, 0.0, 26.529]], "atoms": "Al 0.00 0.00 0.00; N 0.00 1.68 -0.88; N 0.00 -0.10 1.90; N 0.00 -1.10 -1.71; N 2.07 -0.10 0.00; N -2.07 -0.10 0.00; Ti -2.13 1.66 -1.05; Ti 2.14 1.66 -1.05; Ti 0.00 0.72 -2.83; Ti 2.14 -0.03 2.00; Ti -2.14 -0.03 2.00; Ti -2.13 -1.22 -1.78; Ti 2.13 -1.22 -1.78; Ti 0.00 -3.07 -1.05; Ti 0.00 1.65 3.02; N -2.12 0.75 -2.79; N 2.12 0.75 -2.79; N 2.12 -3.03 -0.89; N -2.12 -3.03 -0.89; Ti 0.00 3.52 -1.76; Ti 0.00 -1.22 3.74; N 2.12 1.70 2.87; N -2.12 1.70 2.87; N 0.00 -3.03 2.86; Ti 4.23 -0.03 -0.03; Ti 0.00 -2.05 -3.76; N -2.11 -1.12 3.79; N 2.11 -1.12 3.79; N 2.11 3.60 -1.81; N -2.11 3.60 -1.81; N 0.00 2.65 -3.72; N 0.00 4.62 0.01; N 4.23 1.70 -0.88; N 4.23 -0.12 1.96; N 0.00 -0.19 -4.72; N 4.23 -1.13 -1.80; N -2.11 -2.08 -3.73; N 2.11 -2.08 -3.73; Ti 2.12 -3.08 3.03; Ti -2.12 -3.08 3.03; N 0.00 0.75 4.76; N 0.00 -3.98 -2.79; Ti -2.10 2.68 -3.75; Ti 2.10 2.68 -3.75; Ti 0.00 4.70 2.01; Ti -2.11 -0.17 -4.66; Ti 2.11 -0.17 -4.66; Ti -4.23 0.73 -2.82; Ti 2.12 4.70 -0.02; Ti -2.12 4.70 -0.02; N 0.00 3.60 3.79; Ti -2.11 0.73 4.80; Ti 2.11 0.73 4.80; Ti -2.12 -4.01 -2.82; Ti 2.12 -4.01 -2.82; Ti -4.23 -3.08 -1.05; N 2.12 4.61 1.97; N -2.12 4.61 1.97; Ti -4.23 1.66 3.04; Ti -2.12 3.51 3.76; Ti 2.12 3.51 3.76; Ti 4.23 3.51 -1.79; Ti -4.23 -1.22 3.76; Ti 0.00 1.70 -5.63; N -4.23 -3.03 2.87; Ti -4.23 -2.04 -3.74; N 0.00 -2.08 5.71; N -4.23 2.65 -3.74; Ti 0.00 -3.99 4.81; N -2.11 1.71 -5.64; N 2.12 1.71 -5.64; N 4.23 4.61 0.01; Ti 0.00 2.69 5.73; N -4.23 -0.19 -4.72; N 0.00 -3.02 -5.64; N -4.23 0.75 4.77; Ti -2.12 -2.04 5.73; Ti 2.12 -2.04 5.73; N -4.23 -3.98 -2.79; Ti 0.00 4.56 -4.66; N -2.12 -3.98 4.77; N 2.12 -3.98 4.77; Ti 4.23 4.70 2.01; Ti 0.00 -0.17 6.64; N -2.12 2.65 5.72; N 2.12 2.65 5.72; Ti 0.00 -1.14 -6.58; Ti -2.11 -3.02 -5.63; Ti 2.12 -3.02 -5.63; N -4.23 3.60 3.80; N -2.12 4.55 -4.72; N 2.12 4.55 -4.72; N -2.11 -1.13 -6.55; N 2.12 -1.13 -6.55; N -2.12 -0.18 6.71; N 2.12 -0.18 6.70; Ti -4.23 1.71 -5.63; N -4.23 -2.08 5.72; N 0.00 3.60 -6.55; Ti -4.23 -4.00 4.81; N 0.00 0.77 -7.54; Ti -4.23 2.69 5.74; N -4.23 -3.02 -5.64; Ti -4.23 4.57 -4.67; Ti -2.11 3.59 -6.60; Ti 2.12 3.59 -6.60; N 0.00 1.71 7.62; Ti -2.11 0.73 -7.52; Ti 2.12 0.73 -7.52; Ti -4.23 -0.17 6.65; Ti -4.23 -1.15 -6.61; Ti -2.11 1.71 7.62; Ti 2.12 1.71 7.62; N 0.00 4.55 6.70; Ti 0.00 -3.02 7.62; Ti -2.11 4.56 6.65; Ti 2.12 4.56 6.65; N -2.11 -3.02 7.62; N 2.12 -3.02 7.62; Ti 0.00 -4.00 -7.52; N -4.23 3.60 -6.55; N 0.00 -1.13 8.53; N -4.23 0.77 -7.54; N 0.00 -2.06 -8.48; N -2.11 -3.96 -7.54; N 2.12 -3.96 -7.54; Ti 0.00 2.69 -8.45; N -4.23 1.71 7.62; Ti -2.11 -1.14 8.59; Ti 2.12 -1.14 8.59; Ti -2.11 -2.05 -8.45; Ti 2.12 -2.05 -8.45; N -2.11 2.67 -8.48; N 2.12 2.67 -8.48; N -4.23 4.55 6.71; Ti -4.23 -3.02 7.62; Ti 0.00 3.59 8.59; Ti 0.00 -0.09 -9.50; N -2.11 3.61 8.53; N 2.12 3.61 8.53; Ti -4.23 -4.00 -7.53; Ti 0.00 0.73 9.51; N -4.23 -1.13 8.53; N -2.11 -0.18 -9.46; N 2.12 -0.18 -9.46; N -4.23 -2.06 -8.48; N -2.11 0.77 9.52; N 2.12 0.77 9.52; Ti -4.23 2.69 -8.45; Ti -4.23 3.59 8.59; N 0.00 -3.96 9.52; Ti -4.23 -0.09 -9.50; Ti -4.23 0.73 9.51; N 0.00 4.55 -9.46; Ti -2.11 -4.00 9.51; Ti 2.12 -4.00 9.51; N 0.00 1.72 -10.39; Ti -2.11 1.76 -10.22; Ti 2.12 1.76 -10.22; Ti 0.00 -2.04 10.43; Ti 0.00 -2.97 -10.23; Ti -2.11 4.64 -9.50; Ti 2.12 4.64 -9.50; N 0.00 2.67 10.47; N -2.11 -2.06 10.47; N 2.12 -2.06 10.47; Ti -2.11 2.69 10.43; Ti 2.12 2.69 10.43; N -2.11 -3.01 -10.39; N 2.12 -3.01 -10.39; N -4.23 -3.96 9.52; N -4.23 4.55 -9.46; N -4.23 1.72 -10.39; N 0.00 -1.19 -11.29; Ti -4.23 -2.04 10.43; N 0.00 -0.18 11.45; Ti -4.23 -2.97 -10.22; Ti -2.11 -1.28 -11.26; Ti 2.12 -1.28 -11.26; N -4.23 2.67 10.47; Ti -2.11 -0.09 11.48; Ti 2.12 -0.09 11.48; Ti 0.00 3.45 -11.26; N -2.11 3.54 -11.29; N 2.12 3.54 -11.29; N -4.23 -1.19 -11.29; N -4.23 -0.18 11.45; Ti 0.00 1.77 12.21; Ti 0.00 4.64 11.48; N -2.11 4.55 11.45; N 2.12 4.55 11.45; Ti -4.23 3.45 -11.26; N -2.11 1.72 12.38; N 2.12 1.72 12.38; N 0.00 -3.01 12.38; Ti -2.11 -2.97 12.21; Ti 2.12 -2.97 12.21; Ti -4.23 1.77 12.21; Ti -4.23 4.64 11.48; Ti 0.00 -1.28 13.24; N -4.23 -3.01 12.38; N -2.11 -1.19 -13.25; N 2.12 -1.19 -13.25; N 0.00 3.54 -13.25; Ti -2.11 3.45 13.24; Ti 2.12 3.45 13.24; Ti -4.23 -1.28 13.24; N -4.23 3.54 -13.25"}, "run_times": ["relaxations with the learned potential PET-MAD, which propose the guest's sites, 3 runs (128 to 208 atoms): 62 to 163 s each on 16 vCPUs (AMD EPYC).", "r²SCAN relaxation, 7 runs (128 to 208 atoms): 115 to 586 s each on 8 vCPUs (AMD EPYC, Intel Xeon).", "r²SCAN single point, with a search for lower electronic states, in the DFT code (128 atoms): 31 s on one H200.", "r²SCAN single point, with a search for lower electronic states, in the DFT code, 4 runs (128 to 208 atoms): 32 to 80 s each on one H100.", "PBEsol stresses of the perfect crystal, for its lattice, in the DFT code (2 atoms): 5 s on 16 vCPUs (AMD EPYC).", "PBEsol single point, with a search for lower electronic states, in the DFT code, 2 runs (128 atoms): 20 to 26 s each on one H200.", "RPBE stresses of the perfect crystal, for its lattice, in the DFT code (2 atoms): 5 s on 16 vCPUs (AMD EPYC).", "RPBE single point, with a search for lower electronic states, in the DFT code, 2 runs (128 atoms): 22 to 25 s each on one H200.", "r²SCAN single point, with a search for lower electronic states, in the DFT code, 4 runs (208 atoms): 1,114 to 3,373 s each on 16 vCPUs (AMD EPYC, Intel Xeon).", "PBEsol single point, with a search for lower electronic states, in the DFT code, 2 runs (208 atoms): 859 to 1,043 s each on 16 vCPUs (AMD EPYC).", "RPBE single point, with a search for lower electronic states, in the DFT code, 3 runs (208 atoms): 702 to 2,119 s each on 16 vCPUs (AMD EPYC, Intel Xeon).", "r²SCAN relaxation (208 atoms): 23 s on one H100.", "r²SCAN relaxation, 5 runs (208 atoms): 410 to 729 s each on 16 vCPUs (AMD EPYC, AMD EPYC 9755, Intel Xeon).", "r²SCAN single point, with a search for lower electronic states, in the DFT code, in which at least one calculation stopped for want of memory, 3 runs: 114 to 200 s each on 16 vCPUs (AMD EPYC, AMD EPYC 9755).", "PBEsol single point, with a search for lower electronic states, in the DFT code, in which at least one calculation stopped for want of memory: 585 s on 16 vCPUs (Intel Xeon).", "PBEsol single point, with a search for lower electronic states, in the DFT code, 2 runs (208 atoms): 43 to 50 s each on one H100.", "RPBE single point, with a search for lower electronic states, in the DFT code (208 atoms): 40 s on one H100."]}